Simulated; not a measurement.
{"formula": "Hg3O2Cl2", "space_group": "P2_1/c", "property": "orbital make-up of the electronic states", "method": {"name": "r²SCAN, with Löwdin's projections of the states", "program": "our DFT code", "known_error": "In our tests on 61 crystals, our DFT code and VASP agreed within 0.05 eV on a centre and 1 point on a share nine times in ten, but another choice of orbitals often changes a share by 10 to 60% of itself, and typically moves a centre by 0.1 eV, or by 0.3 for an early metal's d and 0.7 for a metal's p."}, "notes": ["Our DFT code projects the states on free atoms' orbitals, made orthogonal by Löwdin's method, and our own script averages over energy, so counts and shares are approximate.", "A shell's centre is the mean energy of the middle 80% of its filled states, over all its element's atoms, and its marks are the means around their 10% and 90% points. Its count includes its share of the bonds, so a formally empty shell has one too.", "What a shell has below the lowest energy that is counted, as in the 2s bands of N, O and F, is left out, so its count can be short.", "Energies are from the valence-band top, and states are counted down to −12 eV, or −17 for Hg 5d. A shell may have gaps between its marks, so its centre is a mean and needn't be a level. Weight in a distant band can pull a mark far out, and the centre too.", "The shares of the highest filled and the lowest empty state are means over any states that are degenerate with them. Those within 0.3 eV can differ, since a flatter band nearby can outweigh that state.", "These states are calculated without spin–orbit coupling, which would split Hg 5d."], "caution": "Some of these results are doubtful; see the notes after them.", "structure": {"cell": {"a": 6.314, "b": 6.947, "c": 6.903, "beta": 113.52}, "sites": [["Hg", "2a", 0, 0, 0], ["Hg", "4e", 0.4188, 0.1388, 0.7643], ["O", "4e", 0.3283, 0.1039, 0.0625], ["Cl", "4e", 0.2161, 0.6234, 0.9523]], "relaxed_in": "r²SCAN", "starting_structure": "a calculated one from the Materials Project"}, "values": {"filled_shells": {"Hg 5d": {"electrons_per_atom": 9.9, "centre_eV": -5.16, "lower_mark_eV": -6.3, "upper_mark_eV": -3.1}, "O 2p": {"electrons_per_atom": 5.1, "centre_eV": -2.75, "lower_mark_eV": -6.4, "upper_mark_eV": -0.5}, "Cl 3p": {"electrons_per_atom": 5.7, "centre_eV": -1.9, "lower_mark_eV": -4.5, "upper_mark_eV": -0.5}}, "shares_within_0.3_eV_of_the_valence_band_top_percent": {"O 2p": 46, "Cl 3p": 31, "Hg 5d": 19, "the rest": 4}, "shares_within_0.3_eV_of_the_conduction_band_bottom_percent": {"Cl 3p": 16, "O 2p": 9, "Hg 5d": 7, "the rest": 68}, "shares_of_the_highest_filled_state_percent": {"O 2p": 51, "Cl 3p": 25, "Hg 5d": 20, "the rest": 4}, "shares_of_the_lowest_empty_state_percent": {"Cl 3p": 19, "Hg 5d": 9, "O 2p": 7, "the rest": 65}}, "ground_state": {"method": "r²SCAN", "program": "our DFT code", "energy_above_hull_meV_per_atom": 9, "magnetic_order": "none"}, "notes_on_the_results": {"notes": ["The rest of the states lies in shells that aren't named, such as most elements' outer s, or in no orbital, as between the atoms. At the conduction-band bottom it is so large that the named shells are a poor description. Most metals' empty p shells aren't projected on, so their neighbours' counts and shares take in part of that weight.", "The remaining notes are on the crystal's structure and ground state.", "Another structure of this formula, a measured one (COD 2106236) in space group P2_1/c too but with its atoms arranged differently, lies 8 meV per atom below the crystal.", "At its size, the gap in r²SCAN is typically 20 to 40% too narrow, by our tests, and can be under half the real one."]}, "run_times": {"this_property": ["Our DFT code, r²SCAN single point with density of states (14 atoms, 5×5×5 k-mesh, 720-point k-mesh for the density of states): 38 s on 16 vCPUs (AMD EPYC)."]}}